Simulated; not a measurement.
{"formula": "MgGaAlS4", "space_group": "I-4", "property": "spin–orbit splittings at the band edges", "method": {"name": "r²SCAN with spin–orbit coupling", "program": "dft", "known_error": "In our tests on 11 semiconductors with no atom heavier than tellurium, r²SCAN's split-off energies were typically 5% under the measured ones (in Carrier and Wei, arXiv:cond-mat/0403409), while its gaps are usually too narrow, and its spin splittings have had only one test against measurement (Sakano et al., arXiv:1205.3005)."}, "notes": ["The bands, and so the gap, were made self-consistent with spin–orbit coupling, with no atom moved.", "Coordinates of k are in the reciprocal axes of the conventional cell.", "The remaining notes are on the crystal's structure and ground state.", "The gap in r²SCAN is typically 20 to 30% too narrow, by our tests."], "values": {"r²SCAN_gap_without_the_coupling_eV": 3.65, "r²SCAN_gap_with_the_coupling_eV": 3.65, "valence_top_at": "near k = (0.04, 0.54, 0)", "conduction_bottom_at": "Γ", "valence_spin_splitting_meV": 3, "conduction_spin_splitting_meV": 0, "conduction_spin_splitting_coefficient_α_eV_Å": "under 0.05"}, "structure": {"cell": {"a": 5.52, "c": 10.179}, "sites": [["Mg", "2a", 0, 0, 0], ["Ga", "2b", 0, 0, 0.5], ["Al", "2c", 0, 0.5, 0.25], ["S", "8g", 0.2314, 0.242, 0.3676]], "relaxed_in": "r²SCAN", "starting_structure": "a calculated one, made by putting other elements into a structure from the Materials Project or the Crystallography Open Database and relaxing it with the learned potential PET-OMat"}, "ground_state": {"method": "r²SCAN", "program": "dft", "energy_above_hull_meV_per_atom": 8, "magnetic_order": "none"}, "notes_on_the_results": {"notes": ["Without the coupling, neither edge is a threefold level that lies clear of the other bands, so no split-off energy is given.", "Spins at the valence edge: the band's two branches lie 3.0 meV apart. The edge is a valley away from the k-points at which time reversal makes them meet, so it has no linear coefficient.", "Spins at the conduction edge: the band's two branches lie within 1 meV of each other. Near Γ they have no splitting that is linear in k, or one with a coefficient under 0.05 eV Å. The fit gives about 0.008, which is too small to be resolved here."]}, "run_times": {"this_property": ["r²SCAN+SOC single point with band energies (7 atoms, 4×4×4 k-mesh, with a search for the band edges over many further k-points): 10 s on 16 vCPUs (AMD EPYC)."]}}